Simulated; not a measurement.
{"formula": "RhPSe", "space_group": "Pca2_1", "property": "spin–orbit splittings at the band edges", "method": {"name": "r²SCAN with spin–orbit coupling", "program": "dft", "known_error": "In our tests on 11 semiconductors with no atom heavier than tellurium, r²SCAN's split-off energies were typically 5% under the measured ones (in Carrier and Wei, arXiv:cond-mat/0403409), while its gaps are usually too narrow, and its spin splittings have had only one test against measurement (Sakano et al., arXiv:1205.3005)."}, "notes": ["The bands, and so the gap, were made self-consistent with spin–orbit coupling, with no atom moved.", "Coordinates of k are in the reciprocal axes of the conventional cell.", "The remaining notes are on the crystal's structure and ground state.", "The gap in r²SCAN is typically 20 to 30% too narrow, by our tests."], "structure": {"cell": {"a": 5.82, "b": 5.879, "c": 5.797}, "sites": [["Rh", "4a", 0.0156, 0.2307, 0], ["P", "4a", 0.1143, 0.1262, 0.3794], ["Se", "4a", 0.1136, 0.6414, 0.1061]], "relaxed_in": "r²SCAN", "starting_structure": "a calculated one from the Open Quantum Materials Database"}, "values": {"r²SCAN_gap_without_the_coupling_eV": 1.25, "r²SCAN_gap_with_the_coupling_eV": 1.21, "valence_top_at": "near k = (0.4, 0.42, 0)", "conduction_bottom_at": "near k = (0.4, 0.49, 0.4)", "valence_spin_splitting_meV": 54, "conduction_spin_splitting_meV": 27}, "ground_state": {"method": "r²SCAN", "program": "dft", "energy_above_hull_meV_per_atom": 0, "magnetic_order": "none"}, "notes_on_the_results": {"notes": ["Without the coupling, neither edge is a threefold level that lies clear of the other bands, so no split-off energy is given.", "Spins at the valence edge: the band's two branches lie 54 meV apart. The edge lies 0.143 Å⁻¹ from the zone-boundary point k = (0.5, 0.5, 0), where time reversal makes them meet, and 192 meV higher than the band there. That is more than the splitting, so the edge has been moved by something else, and no linear coefficient describes it.", "Spins at the conduction edge: the band's two branches lie 27 meV apart. The edge lies 0.149 Å⁻¹ from the zone-boundary point k = (0.5, 0.5, 0.5), where time reversal makes them meet, and 226 meV lower than the band there. That is more than the splitting, so the edge has been moved by something else, and no linear coefficient describes it."]}, "run_times": {"this_property": ["r²SCAN+SOC single point with band energies (12 atoms, 54 k-points, with a search for the band edges over many further k-points): 42 s on 16 vCPUs (AMD EPYC)."]}}